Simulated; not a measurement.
{"formula": "NaAg2(HF2)F2", "space_group": "Fmm2", "property": "effective masses", "method": {"name": "r²SCAN without spin–orbit coupling or phonons, as the bare bands' conductivity masses, averaged over each edge's carriers at 300 K", "program": "The DFT code and BoltzTraP2 26.3.1"}, "notes": ["A carrier's mass is the harmonic mean over directions.", "The distance to the next band is the least at one k-point, among the states within 0.1 eV of the edge.", "Coordinates of k are in the reciprocal axes of the conventional cell.", "The remaining notes are on the crystal's structure and ground state.", "r²SCAN puts Cu's and Ag's filled d levels too high, so such a compound's gap is typically 1 to 2 eV too narrow, and can close."], "caution": "Some of these results are doubtful; see the notes after them.", "structure": {"cell": {"a": 5.882, "b": 10.647, "c": 7.286}, "sites": [["Na", "4a", 0, 0, 0], ["Ag", "8b", 0.25, 0.25, 0.2349], ["H", "4a", 0, 0, 0.677], ["F", "8c", 0, 0.2063, 0.9838], ["F", "8d", 0.1928, 0, 0.6917]], "relaxed_in": "r²SCAN", "starting_structure": "a calculated one from the Alexandria database"}, "values": {"electron_mass_mₑ": 0.55, "electron_masses_by_direction_mₑ": {"along c": 0.48, "along a": 0.54, "along b": 0.67}, "electron_density_of_states_mass_mₑ": 0.55, "effective_density_of_conduction_states_at_300_K_per_cm3": 1e+19, "conduction_bottom_at": "Γ", "distance_to_the_next_conduction_band_eV": "over 5", "hole_mass_mₑ": 2.3, "hole_masses_by_direction_mₑ": {"along c": 1.1, "along a": 3.0, "along b": 48}, "hole_density_of_states_mass_mₑ": 4.2, "effective_density_of_valence_states_at_300_K_per_cm3": 2.1e+20, "valence_top_at": "zone-boundary point k = (0, 0, 1)", "distance_to_the_next_valence_band_eV": 0.22}, "ground_state": {"method": "r²SCAN", "program": "dft", "energy_above_hull_meV_per_atom": 70, "magnetic_order": "none"}, "notes_on_the_results": {"notes": ["Electrons, whose edge lies at Γ: 0.48 mₑ along c, 0.54 along a and 0.67 along b, with a harmonic mean of 0.55. Their density-of-states mass, with all bands and valleys, is 0.55 mₑ. At the edge's own wavevector, the next band lies 6.12 eV higher. Among the states within 0.1 eV of the edge, that vertical distance falls to about 5.64 eV.", "The gap of these bands, 1.22 eV, is well under HSE06's with spin–orbit coupling, 2.53, so their edges may be other states than the real ones, or have other shapes."], "on_the_method": {"known_error": "These bands' gap is far from HSE06's, which our tests don't cover, and a light band's mass can then be off by a factor of two or more."}}, "run_times": {"this_property": ["r²SCAN single point with band energies, 2 runs (8 atoms, 96 k-points): 14 s (bands at 97 k-points) and 24 s (bands at 242 k-points) on 4 vCPUs (Intel Xeon).", "r²SCAN single point with band energies, 3 runs (8 atoms, 96 k-points): from 13 s (bands at 320 k-points) to 16 s (bands at 251 k-points) on 16 vCPUs (Intel Xeon), summing to 43 s.", "BoltzTraP2, band interpolation and Boltzmann transport (8 atoms, 3 bands, 550 irreducible k-points): 7 s on 4 vCPUs (Intel Xeon).", "Together these used 14 vCPU-minutes."]}}